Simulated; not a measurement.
{"formula": "C9H20Br5N", "space_group": "I-4", "property": "band gap", "method": {"name": "HSE06, without phonons or spin–orbit coupling, but for the values that name the coupling", "program": "dft", "known_error": ""}, "notes": ["HSE06's band edges were sought on its k-mesh, at points where the ground state's bands lie at or near their edges, and where its own levels pointed to a narrower gap. So a place that symmetry doesn't fix is usually taken from those bands, and is only rough.", "Coordinates of k are in the reciprocal axes of the conventional cell."], "structure": {"cell": {"a": 8.029, "c": 12.366}, "sites": [["C", "2a", 0, 0, 0], ["C", "8g", 0.0174, 0.2208, 0.649], ["C", "8g", 0.109, 0.1116, 0.5689], ["H", "8g", 0.0306, 0.8021, 0.39], ["H", "8g", 0.0566, 0.8503, 0.7068], ["H", "8g", 0.0619, 0.6868, 0.6097], ["H", "8g", 0.1124, 0.2878, 0.6949], ["H", "8g", 0.1782, 0.1886, 0.5122], ["N", "2b", 0, 0, 0.5], ["Br", "2c", 0, 0.5, 0.25], ["Br", "8g", 0.0116, 0.8015, 0.0928]], "relaxed_in": "r²SCAN+rVV10", "starting_structure": "a measured one from the Crystallography Open Database"}, "values": {"band_gap_eV": 3.68, "gap_type": "indirect", "valence_top_at": "zone-boundary point k = (0.5, 0.5, 0)", "conduction_bottom_at": "Γ", "least_direct_gap_eV": 4.06, "least_direct_gap_at": "near k = (0.17, 0.17, 0)", "band_gap_with_spin_orbit_eV": 3.59}, "ground_state": {"method": "r²SCAN+rVV10", "program": "dft", "energy_above_hull_meV_per_atom": 114, "band_gap_eV": 2.83, "magnetic_order": "none"}, "notes_on_the_results": {"notes": ["The gap with spin–orbit coupling is HSE06's, less the 0.09 eV that the coupling takes from the gap in r²SCAN on this structure."]}, "run_times": {"this_property": ["HSE06 single point with band energies, 2 runs (35 atoms, 3×3×3 k-mesh): 20 s (bands at 1 k-point) and 22 s (bands at 5 k-points) on 16 vCPUs (AMD EPYC).", "r²SCAN single point (35 atoms, 3×3×3 k-mesh): 9 s on 4 vCPUs (AMD EPYC).", "r²SCAN single point (35 atoms, 5×5×5 k-mesh): 9 s on 16 vCPUs (AMD EPYC).", "r²SCAN single point with band energies, 3 runs (35 atoms, 3×3×3 k-mesh): from 8 s (bands at 15 k-points) to 11 s (bands at 44 k-points) on 16 vCPUs (AMD EPYC), summing to 28 s.", "r²SCAN+SOC single point with band energies (35 atoms, 3×3×3 k-mesh, with a search for the band edges over many further k-points): 40 s on 16 vCPUs (AMD EPYC).", "Together these used 32 vCPU-minutes.", "Of these, the runs added for a study of the band edges with spin–orbit coupling (methods run: r²SCAN, r²SCAN+SOC) used 21 vCPU-minutes.", "A calculation may also rest on runs that weren't added for it."]}}